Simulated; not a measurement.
{"subject": "A step of wet etching: the Ge–H bond of Ge(GeH₃)₂(SiH₃)–H, attacked in water by HF₂⁻, with 3 further water molecules", "context": "The cluster is a free molecule that stands for one site of SiGe, with no lattice to hold it. The etchant is met in buffered and dilute HF. Clusters and etchants are crossed systematically, so this needn't be a workable etch, and one step's rate isn't a film's etch rate.", "cluster_smiles": "[SiH3][Ge:1]([GeH3])([GeH3])[H:2]", "etchant_smiles": "[F-:3].F", "numbered_atoms": "1 is the centre, 2 leaves it, and 3 or an atom like it attacks. Protons on N, O, S and halogens are free to move, so the names are of the starting forms.", "total_charge": -1, "method": {"search": "A learned potential (OrbMol-v2), with a correction for the solvent that we fitted to DFT, searched at random for the complexes, intermediates and saddles, with protons passing directly or by way of the other molecules. It kept only paths on which the named etchant breaks the named bond, though a water may bind the centre too, and which leave the cluster's other bonds whole. So an attack by another of the molecules, on another bond or on a capping group may be faster. Most of that search ran on a quicker network that we taught to copy the potential, which then refined the lowest. All structures are closed shells, so no path by way of radicals, or of the solid's own electrons and holes, was searched.", "structures_and_vibrations": "B3LYP-D4 in PySCF, in a C-PCM continuum of water with SMD's radii (but at least 2 Å for metals), then converged the lowest candidates, followed each saddle downhill to both its ends by relaxations in short steps, and gave the vibrations, by differences of its forces. Its basis is def2-SVP on H to F, and def2-TZVP on heavier atoms without the main groups' f functions, with diffuse functions on N, chalcogens and halogens. Every structure, vibration and energy here is from DFT or beyond. ", "energies": "Final energies are single points by PySCF, in the def2-TZVPD basis with density fitting, in SMD's continuum of water at 25 °C, with SMD18's radii for Br and I and at least 2 Å for each metal. Elements past Kr have def2's scalar-relativistic core potentials, and there is no other relativity, no spin–orbit coupling and no counterpoise correction. The second continuum is C-PCM, with 1.2 times the van der Waals radii (1.32 Å for H, and at least 2.4 Å for metals) and no surface tensions. The values in a vacuum are on the same structures. There most ions with two or more negative charges don't bind their last electrons, which only the basis holds in. CCSD(T) is a composite estimate of its basis limit in a vacuum, with ωB97M-V's solvation energy added: Hartree–Fock in quadruple zeta, MP2's correlation extrapolated from triple and quadruple zeta (both by PySCF), and Psi4's DLPNO-CCSD(T) less its local MP2 in triple zeta, with its normal cut-offs, but for a tight one on pairs and looser ones on triples. The bases are jun-cc-pV(n+d)Z for H, B to F and Al to Cl, cc-pwCVnZ for the d block, and aug-cc-pwCVnZ less its highest diffuse shell for the heavier p block, with core potentials from Cu on. The d block's outer cores and the heavier p block's d shells are correlated, and other cores are frozen. On 14 small reactions of ours, the local approximation was 0.014 eV (0.6% of their mean size) from canonical CCSD(T) on average, and at most 0.04 eV (3%), and bound every complex a little too weakly.", "charges_and_bond_orders": "Charges, Wiberg's bond orders (both in intrinsic atomic orbitals) and frontier levels are ωB97M-V's in SMD. Atoms are numbered by their lines in that point's own structure, and angles are in degrees.", "free_energies": "A free energy adds to each method's energy the zero-point and thermal terms of a rigid rotor and harmonic oscillator, with Grimme's free-rotor entropy for soft modes, at 1 mol/L. Each state is the lowest arrangement that was found for it, with no symmetry number or entropy of conformers, so values are for one bond. Changes of conformer and of hydrogen bonds, the moves of protons away from an intermediate's centre or within the reactants' and products' complexes, and a metal's uptake of water are all taken to be fast.", "barriers_and_rates": "The barrier is the largest rise in free energy along the path, from the separate reactants, their complex, or any intermediate that is reached before that rise's top. B3LYP-D4, with estimated thermal terms, judges which minima off the path are so reached. But where such a minimum seemed deep enough to raise the barrier, and its way in lay within about 30 kJ/mol of that top, ωB97M-V at 25 °C settles it for all methods. Every method's barrier is along the path that is lowest by ωB97M-V, which needn't be its own lowest. Rates are Eyring's, with no tunnelling or recrossing. The continuum is that of pure water at 25 °C at every temperature, which is a rough stand-in for a hot or concentrated bath, and its own entropy is counted in the energy. Bringing molecules together costs a gas's entropy here, so a barrier from the separate reactants probably grows too fast with temperature, by roughly 15 kJ/mol in 100 K, and these rates give no reliable activation energy."}, "known_errors": "These calculations missed their check against measurements, in every method. On 31 measured rates of molecules in water, ωB97M-V's barriers are 13 kJ/mol (17%) off on average, which is over a hundredfold in rate. It orders 49 of 53 clearly different pairs of molecules' rates rightly, but its differences are about as far off as the measured ones are large. Against 19 etch rates of Si, Ge and their compounds, each taken as one site's barrier, it's 27 kJ/mol (30%) off, and orders only 16 of 21 clear pairs rightly, so it doesn't predict selectivities. Its 22 activation energies are 30 kJ/mol (51%) too low on average. No molecule tested an oxidation, fluoride's attack on Si, or any bond of Si or Ge but Si–O, and nothing tested HfO₂, ZrO₂, a low-k film or any III–V compound but AlN. For bonds of Ge, ωB97M-V rightly makes SiGe slower than Si in TMAH, but with a barrier 40 kJ/mol (46%) too high. That of Ge in H₂O₂ is 57 (83%) too high, which wrongly makes it slower than Si there, though it really etches far faster. In our own tests, three new searches in place of the one, with an earlier and less thorough way of following them up, moved 102 barriers by 4 kJ/mol (6%) on average, 13 of them by over 10, and by at most 26. Converging and vibrating the structures again in a triple-zeta basis on every atom moved 21 smaller cases' barriers by 1.2 kJ/mol (1.4%) on average, and by at most 4. The forces leave out the grid's response. Adding it, on a finer grid, moved 34 structures' free energies by 0.3 kJ/mol on average (0.4% of a typical barrier), and by at most 3.", "separate_reactants": {"about": "The zero of every level is the cluster alone at 1 mol/L, and the etchant together with its waters at 1 mol/L, each in the continuum. The etchant's waters are arranged as in a further search, for forms with fewer hydrogen bonds, whose softer vibrations lower the free energy. ", "cluster": {"centre": "Ge2", "centre's_charge": -0.03, "centre's_neighbours": [{"atoms": "Ge2–H8", "group": "H, which leaves", "length_ang": 1.548, "bond_order": 0.96, "charge": -0.06}, {"atoms": "Ge2–Si1", "group": "SiH₃", "length_ang": 2.389, "bond_order": 1.0, "charge": 0.44, "angle_from_the_leaving_atom": 109}, {"atoms": "Ge2–Ge3", "group": "GeH₃", "length_ang": 2.439, "bond_order": 0.99, "charge": 0.28, "angle_from_the_leaving_atom": 109}, {"atoms": "Ge2–Ge4", "group": "GeH₃", "length_ang": 2.439, "bond_order": 0.99, "charge": 0.28, "angle_from_the_leaving_atom": 109}], "highest_filled_eV": -9.323, "lowest_empty_eV": 1.135}, "etchant_with_its_waters": {"molecules": "HF₂⁻ + 3 H₂O", "highest_filled_eV": -11.33, "imaginary_modes_counted_as_real_per_cm": ["52i"]}}, "mechanism": "direct: no adduct of the new group was found to lie on the path", "lowest_path_found": [{"point": "the reactants' complex", "molecules": "Ge₃SiH₁₀ + HF₂⁻ + 3 H₂O", "free_energy_at_25_C_kJ_per_mol": {"ωB97M-V": 35.9, "PBE0-D3(BJ)": 33.5, "r²SCAN-D4": 32.5, "LC-ωPBE-D3(BJ)": 35.7, "ωB97M-V in C-PCM": 43.8}, "energy_without_thermal_terms_by_ωB97M-V_kJ_per_mol": -28.9, "centre": "Ge2", "centre's_charge": -0.03, "centre's_neighbours": [{"atoms": "Ge2–H5", "group": "H, which leaves", "length_ang": 1.542, "bond_order": 0.96, "charge": -0.06}, {"atoms": "Ge2–Si1", "group": "SiH₃", "length_ang": 2.389, "bond_order": 0.99, "charge": 0.45, "angle_from_the_leaving_atom": 109}, {"atoms": "Ge2–Ge3", "group": "GeH₃", "length_ang": 2.438, "bond_order": 0.99, "charge": 0.28, "angle_from_the_leaving_atom": 109}, {"atoms": "Ge2–Ge4", "group": "GeH₃", "length_ang": 2.439, "bond_order": 0.99, "charge": 0.27, "angle_from_the_leaving_atom": 109}], "imaginary_modes_counted_as_real_per_cm": ["4i"]}, {"point": "saddle 1", "what": "Between the two ends of its descents, Ge2–F6 forms, Ge2–H5 breaks and H20 moves from F7 to H5.", "unstable_mode_per_cm": "342i", "that_mode_mostly_changes": ["F7–H20", "H5–H20", "Ge2–H5"], "free_energy_at_25_C_kJ_per_mol": {"ωB97M-V": 144.1, "PBE0-D3(BJ)": 142.9, "r²SCAN-D4": 129.0, "LC-ωPBE-D3(BJ)": 152.6, "ωB97M-V in C-PCM": 145.8}, "energy_without_thermal_terms_by_ωB97M-V_kJ_per_mol": 77.9, "centre": "Ge2", "centre's_charge": 0.28, "centre's_neighbours": [{"atoms": "Ge2–H5", "group": "H₂, which leaves", "length_ang": 1.938, "bond_order": 0.35, "charge": -0.27}, {"atoms": "Ge2–Si1", "group": "SiH₃", "length_ang": 2.39, "bond_order": 0.97, "charge": 0.45, "angle_from_the_leaving_atom": 81}, {"atoms": "Ge2–Ge3", "group": "GeH₃", "length_ang": 2.44, "bond_order": 0.97, "charge": 0.28, "angle_from_the_leaving_atom": 87}, {"atoms": "Ge2–Ge4", "group": "GeH₃", "length_ang": 2.441, "bond_order": 0.96, "charge": 0.28, "angle_from_the_leaving_atom": 92}, {"atoms": "Ge2–F6", "group": "F", "length_ang": 2.015, "bond_order": 0.34, "charge": -0.67, "hydrogen_bonds_accepted": 1, "angle_from_the_leaving_atom": 176}], "other_changing_bonds": [{"atoms": "H5–H20", "length_ang": 1.02, "bond_order": 0.41}, {"atoms": "F7–H20", "length_ang": 1.145, "bond_order": 0.4}]}, {"point": "the products' complex", "molecules": "Ge₃SiH₉F₂⁻ + H₂ + 3 H₂O", "free_energy_at_25_C_kJ_per_mol": {"ωB97M-V": 34.6, "PBE0-D3(BJ)": 52.7, "r²SCAN-D4": 34.6, "LC-ωPBE-D3(BJ)": 47.9, "ωB97M-V in C-PCM": 34.9}, "energy_without_thermal_terms_by_ωB97M-V_kJ_per_mol": -17.4, "centre": "Ge2", "centre's_charge": 0.47, "centre's_neighbours": [{"atoms": "Ge2–H5", "group": "H₂, which leaves", "length_ang": 3.764, "bond_order": 0, "charge": 0.01}, {"atoms": "Ge2–Si1", "group": "SiH₃", "length_ang": 2.385, "bond_order": 0.97, "charge": 0.44}, {"atoms": "Ge2–Ge3", "group": "GeH₃", "length_ang": 2.438, "bond_order": 0.96, "charge": 0.27}, {"atoms": "Ge2–Ge4", "group": "GeH₃", "length_ang": 2.44, "bond_order": 0.96, "charge": 0.28}, {"atoms": "Ge2–F6", "group": "F", "length_ang": 2.323, "bond_order": 0.18, "charge": -0.67, "hydrogen_bonds_accepted": 2}, {"atoms": "Ge2–F7", "group": "F", "length_ang": 1.907, "bond_order": 0.46, "charge": -0.67, "hydrogen_bonds_accepted": 0}]}], "barrier": {"at_25_C_kJ_per_mol": {"ωB97M-V": 144.1, "PBE0-D3(BJ)": 142.9, "r²SCAN-D4": 129.0, "LC-ωPBE-D3(BJ)": 152.6, "ωB97M-V in C-PCM": 145.8}, "range_over_the_methods_kJ_per_mol": 23.6, "that_range_as_percent_of_ωB97M-V's_barrier": 16, "by_ωB97M-V_it_runs": "from the separate reactants to saddle 1", "its_parts_by_ωB97M-V_kJ_per_mol": {"energy_in_a_vacuum": 43.5, "the_continuum": 34.4, "zero_point_energy": 2.4, "thermal_enthalpy": -3.5, "minus_T_times_entropy": 67.3}, "the_same_rise_by_the_structures'_B3LYP-D4_kJ_per_mol": 146.3}, "rates": [{"celsius": 25, "barrier_by_ωB97M-V_kJ_per_mol": 144.1, "log10_of_the_rate_per_second_with_1_mol_per_L_of_etchant": {"ωB97M-V": -12.4, "PBE0-D3(BJ)": -12.2, "r²SCAN-D4": -9.8, "LC-ωPBE-D3(BJ)": -13.9, "ωB97M-V in C-PCM": -12.7}, "log10_of_the_dilute_rate_constant_from_the_separate_reactants_by_ωB97M-V_L_per_mol_s": -12.4}, {"celsius": 80, "barrier_by_ωB97M-V_kJ_per_mol": 155.7, "log10_of_the_rate_per_second_with_1_mol_per_L_of_etchant": {"ωB97M-V": -10.2, "PBE0-D3(BJ)": -10.0, "r²SCAN-D4": -7.9, "LC-ωPBE-D3(BJ)": -11.4, "ωB97M-V in C-PCM": -10.4}}], "net_reaction": {"about": "That bond's reaction with the neutral reagent, between separate molecules in the continuum with no explicit water, each at 1 mol/L but for water, which is pure. Against eight measured equilibria, ωB97M-V's net reactions are 28 kJ/mol (109%) too favourable for the four in which HF replaces a borate's OH, and 6 (47%) off on average for the rest. Against the NBS tables (Wagman et al., J. Phys. Chem. Ref. Data 11, Suppl. 2, 1982), ωB97M-V in SMD hydrates a lone HF 14 kJ/mol (43%) too weakly, and a water 4 kJ/mol (16%) too strongly, which by itself makes the side with HF too high.", "smiles": "F + [SiH3][GeH]([GeH3])[GeH3] >> [F][Ge]([SiH3])([GeH3])[GeH3] + [H][H]", "free_energy_at_25_C_kJ_per_mol": {"ωB97M-V": -20.9, "PBE0-D3(BJ)": -12.4, "r²SCAN-D4": -26.2, "LC-ωPBE-D3(BJ)": -14.7, "CCSD(T)": -12.0, "ωB97M-V in C-PCM": -19.5}, "energy_without_thermal_terms_by_ωB97M-V_kJ_per_mol": -15.4}, "other_saddles_or_held_points": {"about": "These are the structures' own B3LYP-D4 energies, with no thermal terms, above the reactants' complex. None is on the paths above.", "list": [{"between": ["the products' complex", "an adduct"], "is_a_saddle": true, "energy_kJ_per_mol": 127.8, "changing_bonds_ang": ["Ge–H 1.98", "Ge–F 1.97", "H–H 1.05", "F–H 1.11"]}]}, "starts_in_the_search": 10522, "series": ["Ge–H, with SiH₃ or GeH₃ on the centre, in which what changes is the number of GeH₃ groups on the centre", "Ge(GeH₃)₂(SiH₃)–H with each etchant"], "structures_ang": {"the separate cluster": ["Si -0.802 1.005 1.896", "Ge -0.627 -0.116 -0.207", "Ge 0.534 1.290 -1.828", "Ge 0.560 -2.231 0.048", "H -1.515 0.162 2.893", "H -1.540 2.289 1.757", "H 0.556 1.301 2.423", "H -2.052 -0.408 -0.736", "H 0.637 0.581 -3.195", "H 1.963 1.597 -1.334", "H -0.204 2.631 -2.033", "H -0.168 -3.163 1.040", "H 0.675 -2.961 -1.307", "H 1.985 -1.978 0.582"], "the reactants' complex": ["Si 0.618 2.101 2.784", "Ge 0.633 0.797 0.783", "Ge 2.516 -0.752 0.799", "Ge 0.805 2.251 -1.168", "H -0.685 -0.001 0.699", "F -3.571 -0.875 -0.107", "F -2.467 -2.423 1.159", "O -2.206 0.087 -2.151", "O 0.083 -1.427 -2.273", "O -0.227 -3.258 -0.169", "H 1.890 2.861 2.900", "H 0.482 1.236 3.987", "H -0.507 3.074 2.783", "H 2.345 -1.846 1.873", "H 2.680 -1.434 -0.575", "H 3.818 0.020 1.106", "H 1.329 1.468 -2.391", "H -0.571 2.850 -1.537", "H 1.778 3.416 -0.890", "H -3.007 -1.663 0.547", "H -2.000 1.012 -1.946", "H -2.716 -0.242 -1.368", "H -0.713 -0.839 -2.229", "H 0.827 -0.855 -2.031", "H -0.108 -2.609 -0.898", "H -1.023 -2.948 0.313"], "saddle 1": ["Si 0.540 -2.288 2.725", "Ge 0.015 -0.748 0.974", "Ge -0.683 -1.714 -1.154", "Ge 0.579 1.596 1.355", "H 1.839 -1.157 0.464", "F -1.871 -0.407 1.598", "F 2.816 -0.206 -1.218", "O -1.438 1.648 -2.292", "O 1.315 1.818 -2.163", "O -3.133 1.287 -0.075", "H -0.607 -2.512 3.646", "H 1.685 -1.773 3.524", "H 0.935 -3.598 2.142", "H -0.321 -3.217 -1.138", "H -2.206 -1.586 -1.361", "H 0.038 -1.070 -2.352", "H -0.302 2.536 0.512", "H 0.309 1.909 2.845", "H 2.061 1.901 1.061", "H 2.285 -0.700 -0.332", "H -1.614 0.898 -2.879", "H -0.454 1.665 -2.204", "H 1.546 2.576 -1.605", "H 1.848 1.071 -1.802", "H -2.685 0.668 0.544", "H -2.496 1.403 -0.814"], "the products' complex": ["Si 2.816 0.327 0.109", "Ge 0.820 0.350 -1.195", "Ge -0.694 -1.561 -1.117", "Ge -0.193 2.498 -1.753", "H 2.962 -2.726 -1.539", "F 0.011 0.794 0.936", "F 1.583 -0.012 -2.905", "O -0.200 -1.202 2.601", "O -2.464 1.583 1.113", "O -2.991 -0.739 2.617", "H 2.742 -0.728 1.151", "H 3.005 1.642 0.777", "H 4.015 0.064 -0.734", "H -2.108 -1.114 -0.695", "H -0.787 -2.228 -2.507", "H -0.204 -2.625 -0.112", "H -1.732 2.381 -1.782", "H 0.185 3.575 -0.715", "H 0.275 2.978 -3.146", "H 2.346 -2.829 -1.104", "H -0.017 -2.001 2.083", "H -2.047 -1.006 2.676", "H -2.795 1.642 0.204", "H -1.509 1.316 1.013", "H -0.068 -0.454 1.956", "H -2.950 0.075 2.067"]}, "run_times": ["search by a learned potential (OrbMol-v2) plus a model of solvation (26 atoms): 869 s on 32 vCPUs (AMD EPYC).", "convergence of saddles, with the descents to their ends, by B3LYP-D4 in C-PCM water, in PySCF, 3 runs (26 atoms): 240 to 1,613 s each on 8 vCPUs (AMD EPYC).", "relaxation of the lowest candidates by B3LYP-D4 in C-PCM water, in PySCF, 3 runs (14 to 26 atoms): 79 to 720 s each on 8 vCPUs (AMD EPYC, Intel Xeon).", "vibrations by B3LYP-D4 in C-PCM water, in PySCF, 3 runs (26 atoms): 564 to 624 s each on 32 vCPUs (AMD EPYC).", "search by a learned potential (OrbMol-v2) plus a model of solvation, 3 runs (12 to 14 atoms): 20 to 333 s each on 16 vCPUs (AMD EPYC).", "relaxation of the lowest candidates by B3LYP-D4 in C-PCM water, in PySCF, 4 runs (2 to 14 atoms): 12 to 105 s each on 4 vCPUs (AMD EPYC).", "vibrations by B3LYP-D4 in C-PCM water, in PySCF, 2 runs (14 atoms): 206 to 244 s each on 16 vCPUs (AMD EPYC, Intel Xeon).", "vibrations by B3LYP-D4 in C-PCM water, in PySCF, 3 runs (2 to 12 atoms): 4 to 189 s each on 4 vCPUs (AMD EPYC).", "search by a learned potential (OrbMol-v2) plus a model of solvation, 2 runs (2 atoms): 11 to 13 s each on 4 vCPUs (AMD EPYC).", "def2-TZVPD single points in PySCF, in four functionals in SMD water, and in ωB97M-V also in C-PCM and a vacuum, 8 runs (2 to 26 atoms): 5 to 1,162 s each on 4 vCPUs (AMD EPYC, Intel Xeon)."]}